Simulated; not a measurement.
{"formula": "YZr2Zn2", "space_group": "Cmcm", "property": "relaxed structure and formation energy", "method": {"name": "r²SCAN", "program": "dft", "known_error": "On alloys and other crystals with few anions or none in our tests, it missed measured formation enthalpies by 0.05 eV per atom and volumes by 1.5% on average. Its competing phases and elements may have used any of our builds. Put on one zero, their energies agreed within 0.13 meV per atom in nine of ten, but about one magnetic run in fifty ended in another state."}, "notes": ["A learned potential took the relaxation's first steps, and DFT finished it. No distortion of lower symmetry was looked for, except any that an order of spins or orbitals brings, so the crystal may be unstable against one.", "The hull is built from a list of measured and predicted phases of these elements, in the same method. Most of those were relaxed by a learned potential and then loosely by DFT, which in a few left the potential's cell as it was.", "In our tests the cohesive energies of 22 transition metals missed by 0.4 eV per atom on average, and a compound carries its elements' errors in proportion.", "The states at the Fermi level are averaged over about 0.1 eV.", "A label such as Zr1 counts that element's sites, in the structure's order.", "The formation energy is relative to hcp Y (ferromagnetic in r²SCAN, unlike the real metal; the moments lower that metal by about 40 meV per Y atom), ω-Zr (lower in r²SCAN than its usual form) and hcp Zn.", "Our list of phases has no other structure of this formula, so none was compared."], "values": {"formation_energy_eV_per_atom": -0.235, "energy_above_hull_meV_per_atom": 48, "cohesive_energy_eV_per_atom": 3.92, "band_gap_eV": 0.0, "states_at_fermi_level_per_eV_per_atom": 0.69, "unenhanced_sommerfeld_coefficient_mJ_per_K2_per_mol_of_atoms": 1.64, "density_g_per_cm3": 6.4, "volume_Å3_per_atom": 20.87, "magnetic_order": "none", "dimensions_of_bonding": 3, "is_polar": false, "nearest_neighbours_Å": {"Zr–Zn": 2.83, "Y–Zn": 2.98}, "neighbours": {"Y": "6 Zn (4 at 2.98 and 2 at 3.03 Å), 6 Zr (2 at 3.28, 2 at 3.50 and 2 at 3.55 Å) and 2 Y at 3.36 Å", "Zr1": "2 Zn at 2.99 Å, 6 Zr (4 at 3.10 and 2 at 3.36 Å) and 4 Y (2 at 3.28 and 2 at 3.50 Å) [anticuboctahedron]", "Zr2": "8 Zn (2 at 2.83, 2 at 2.89 and 4 at 2.97 Å), 4 Zr at 3.36 Å and 2 Y at 3.55 Å", "Zn1": "4 Zr (2 at 2.83 and 2 at 2.99 Å), 4 Y at 2.98 Å and 4 Zn (2 at 3.31 and 2 at 3.36 Å)", "Zn2": "6 Zr (2 at 2.89 and 4 at 2.97 Å), 2 Y at 3.03 Å and 6 Zn (2 at 3.31, 2 at 3.36 and 2 at 3.43 Å)"}, "lowest_mixture_of_other_formulas": [{"formula": "YZn", "space_group": "Pm-3m", "share_of_atoms": 0.4, "formation_energy_eV_per_atom": -0.385, "structure_is_from": "the Materials Project"}, {"formula": "ZrZn", "space_group": "Pm-3m", "share_of_atoms": 0.4, "formation_energy_eV_per_atom": -0.322, "structure_is_from": "the Materials Project"}, {"formula": "Zr", "share_of_atoms": 0.2}], "energy_above_that_mixture_meV_per_atom": 48}, "structure": {"cell": {"a": 3.362, "b": 25.374, "c": 4.894}, "sites": [["Y", "4c", 0, 0.1464, 0.25], ["Zr", "4c", 0, 0.7676, 0.25], ["Zr", "4c", 0, 0.9547, 0.25], ["Zn", "4c", 0, 0.365, 0.25], ["Zn", "4c", 0, 0.5473, 0.25]], "relaxed_in": "r²SCAN", "before_relaxation": {"source": "a calculated one from the Alexandria database", "space_group": "Cmcm", "cell": {"a": 3.371, "b": 25.487, "c": 4.917}, "sites": [["Y", "4c", 0, 0.1467, 0.25], ["Zr", "4c", 0, 0.7665, 0.25], ["Zr", "4c", 0, 0.9549, 0.25], ["Zn", "4c", 0, 0.3642, 0.25], ["Zn", "4c", 0, 0.5476, 0.25]]}}, "notes_on_the_results": {"notes": ["No lower state came from starting with parallel or opposed spins."]}, "run_times": {"relaxation_and_ground_state": ["The learned potential PET-MAD, first guess at the structure, which DFT may not use (10 atoms): 15 s on 4 vCPUs (AMD EPYC).", "r²SCAN single point, 3 runs (10 atoms): from 10 s (60 k-points, spin-polarised) to 22 s (450 k-points) on 4 vCPUs (AMD EPYC), summing to 44 s.", "r²SCAN single point, 8 runs (spin-polarised, light settings): from 12 s (10 atoms, 288 k-points) to 50 s (20 atoms, 144 k-points) on 16 vCPUs, summing to 3.5 min.", "r²SCAN relaxation (10 atoms, 336 k-points, 5 steps): 14 s on 16 vCPUs (AMD EPYC).", "r²SCAN single point with band energies (10 atoms, 336 k-points, bands at 227 k-points): 12 s on 16 vCPUs (AMD EPYC).", "Together these used 66 vCPU-minutes."]}}